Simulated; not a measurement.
{"formula": "Y2MnF8", "space_group": "C2/m", "property": "relaxed structure and formation energy", "method": {"name": "r²SCAN+U (U = 1.7 eV on Mn)", "program": "dft", "known_error": "On oxides and halides with a U in our tests, it missed measured formation enthalpies by 0.03 eV per atom and volumes by 1% on average. Its competing phases and elements may have used any of our builds. Put on one zero, their energies agreed within 0.13 meV per atom in nine of ten, but about one magnetic run in fifty ended in another state."}, "notes": ["A learned potential took the relaxation's first steps, and DFT finished it. No distortion of lower symmetry was looked for, except any that an order of spins or orbitals brings, so the crystal may be unstable against one.", "The hull is built from a list of measured and predicted phases of these elements, in the same method. Most of those were relaxed by a learned potential and then loosely by DFT, which in a few left the potential's cell as it was.", "The energies of the metals with a U, and of O₂, F₂ and Cl₂, each have a shift that is fitted to measured formation enthalpies.", "In our tests on fluorides of Cr and Co, the method favoured the metal's higher valence by about 0.2 eV per metal atom, which bears on the energy above the hull.", "A label such as F1 counts that element's sites, in the structure's order.", "The formation energy is relative to hcp Y (ferromagnetic in r²SCAN, unlike the real metal; the moments lower that metal by about 40 meV per Y atom), Mn's fitted energy and F₂'s fitted energy.", "Our list of phases has no other structure of this formula, so none was compared.", "Its gap is called direct or indirect in the zone of the magnetic cell, which is twice as large as the crystal's primitive cell and folds its bands.", "In our tests on five chlorides and bromides, the gap in r²SCAN with a U was up to 1.5 eV too narrow. We have tested no fluoride, whose gap may be several eV too narrow.", "r²SCAN+U can choose the wrong magnetic order, or give one to a crystal that really has none."], "values": {"formation_energy_eV_per_atom": -4.033, "energy_above_hull_meV_per_atom": 47, "band_gap_eV": 5.98, "gap_is_direct": false, "least_direct_gap_eV": 6.01, "density_g_per_cm3": 4.92, "volume_Å3_per_atom": 11.8, "magnetic_order": "antiferromagnetic", "kind_of_order_is_decided_in_this_method": true, "net_moment_μB_per_formula_unit": 0.0, "dimensions_of_bonding": 3, "is_polar": false, "nearest_neighbours_Å": {"Y–F": 2.21, "Mn–F": 2.22}, "neighbours": {"Y": "9 F at 2.21 to 2.38 Å", "Mn": "8 F (4 at 2.22, 2 at 2.23 and 2 at 2.62 Å) [distorted MnF₈ cube]", "F1": "1 Mn at 2.23 Å and 2 Y at 2.31 Å", "F2": "3 Y (1 at 2.32 and 2 at 2.33 Å) and 1 Mn at 2.62 Å", "F3": "3 Y (1 at 2.21 and 2 at 2.38 Å)", "F4": "2 Mn at 2.22 Å and 1 Y at 2.26 Å"}, "shortest_distances_of_other_pairs_Å": {"Y–Y": 3.61, "Mn–Mn": 3.61, "Y–Mn": 3.9}, "lowest_mixture_of_other_formulas": [{"formula": "YF3", "space_group": "Pnma", "share_of_atoms": 0.727, "formation_energy_eV_per_atom": -4.502, "structure_is_from": "the Materials Project"}, {"formula": "MnF2", "space_group": "P4_2/mnm", "share_of_atoms": 0.273, "formation_energy_eV_per_atom": -2.953, "structure_is_from": "the Materials Project"}], "energy_above_that_mixture_meV_per_atom": 47}, "structure": {"cell": {"a": 14.352, "b": 3.612, "c": 5.321, "beta": 109.79}, "sites": [["Y", "4i", 0.3262, 0, 0.317], ["Mn", "2a", 0, 0, 0], ["F", "4i", 0.0936, 0, 0.4305], ["F", "4i", 0.1773, 0, 0.9619], ["F", "4i", 0.2813, 0, 0.676], ["F", "4i", 0.4596, 0, 0.1814]], "relaxed_in": "r²SCAN+U (U = 1.7 eV on Mn)", "before_relaxation": {"source": "a calculated one from the Alexandria database", "space_group": "C2/m", "cell": {"a": 14.797, "b": 3.629, "c": 5.388, "beta": 109.49}, "sites": [["Y", "4i", 0.3253, 0, 0.3159], ["Mn", "2a", 0, 0, 0], ["F", "4i", 0.0938, 0, 0.4299], ["F", "4i", 0.1793, 0, 0.9617], ["F", "4i", 0.2796, 0, 0.6723], ["F", "4i", 0.4562, 0, 0.174]]}}, "notes_on_the_results": {"notes": ["Through its 9 F, Y shares faces with 2 Y, edges with 4 Y and 2 Mn, and corners with 3 Mn. Through its 8 F, Mn shares edges with 4 Y and 2 Mn, and corners with 6 Y.", "Occupations of the d shells' natural orbitals, out of 1 for each spin, with U = 1.7 eV on Mn: Mn, majority 1.00 × 4, 0.99 and minority 0.06, 0.05, 0.02 × 2, 0.01."]}, "run_times": {"relaxation_and_ground_state": ["The learned potential PET-OMat, first guess at the structure, which DFT may not use (11 atoms): 10 s on 4 vCPUs (AMD EPYC).", "r²SCAN+U single point, 7 runs (spin-polarised): from 8 s (11 atoms, 98 k-points, light settings) to 14 s (22 atoms, 40 k-points, light settings) on 4 vCPUs (AMD EPYC), summing to 70 s.", "r²SCAN+U single point, 9 runs (spin-polarised): from 6 s (22 atoms, 49 k-points, light settings) to 34 s (44 atoms, 60 k-points, light settings) on 16 vCPUs (AMD EPYC), summing to 1.9 min.", "r²SCAN+U relaxation (11 atoms, 80 k-points, spin-polarised, 7 steps): 10 s on 16 vCPUs (AMD EPYC).", "r²SCAN+U single point with band energies, 2 runs (22 atoms, 192 k-points, spin-polarised): 31 s (bands at 51 k-points) and 47 s (bands at 179 k-points) on 16 vCPUs (AMD EPYC).", "Together these used 59 vCPU-minutes."]}}